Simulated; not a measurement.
{"formula": "Li4GeS4", "space_group": "Pnma", "property": "band gap under pressure", "method": {"name": "r²SCAN, from cells of slightly less and more volume with the shape and atoms relaxed, at 0 K", "program": "dft", "known_error": "In our tests of r²SCAN on nine mostly stiff crystals without moments, the gap's dE/d ln V was on average 1.0 eV from the measured one and its dE/dP 7 meV per GPa, though a soft crystal's error per GPa can be many times that."}, "notes": ["The remaining notes are on the crystal's structure and ground state.", "The gap in r²SCAN is typically 20 to 30% too narrow, by our tests."], "values": {"gap_slope_with_pressure_meV_per_GPa": -33.1, "gap_slope_with_log_volume_eV": 1.15, "least_direct_gap_slope_with_log_volume_eV": 1.54, "hydrostatic_bulk_modulus_GPa": 34.8}, "structure": {"cell": {"a": 14.056, "b": 7.744, "c": 6.172}, "sites": [["Li", "4a", 0, 0, 0], ["Li", "4c", 0.0874, 0.25, 0.3724], ["Li", "8d", 0.1778, 0.5012, 0.8135], ["Ge", "4c", 0.4112, 0.25, 0.851], ["S", "4c", 0.0621, 0.25, 0.7684], ["S", "4c", 0.414, 0.25, 0.2091], ["S", "8d", 0.1563, 0.5141, 0.2186]], "relaxed_in": "r²SCAN", "starting_structure": "a measured one from the Crystallography Open Database"}, "ground_state": {"method": "r²SCAN", "program": "dft", "energy_above_hull_meV_per_atom": 0, "band_gap_eV": 2.97, "magnetic_order": "none"}, "notes_on_the_results": {"notes": ["With 2% less and more volume (steps of 0.02 in ln V), and the shape and atoms relaxed, the pressure changes by +0.73 and −0.66 GPa, which is a bulk modulus of 34.8 GPa. Each 1% of volume changes a by 0.29%, b by 0.32% and c by 0.39%.", "The r²SCAN gap changes by −23 meV when squeezed and by +23 meV when stretched, so dE/d ln V is 1.15 eV and dE/dP is −33.1 meV per GPa.", "The least direct gap changes by −33 meV when squeezed and by +29 meV when stretched, so its dE/d ln V is 1.54 eV and its dE/dP is −44.4 meV per GPa."]}, "run_times": {"this_property": ["r²SCAN relaxation in a fixed cell, 6 runs (36 atoms, 60 k-points): from 19 s (3 steps) to 34 s (4 steps) on 16 vCPUs (AMD EPYC), summing to 2.5 min.", "r²SCAN single point with band energies, 3 runs (36 atoms, 18 k-points): from 14 s to 20 s (both of those: bands at 35 k-points) on 16 vCPUs (AMD EPYC), summing to 48 s.", "Together these used 53 vCPU-minutes."]}}